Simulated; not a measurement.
{"formula": "Zr5Si2Sb", "space_group": "I4/mcm", "property": "orbital make-up of the electronic states", "method": {"name": "r²SCAN, with Löwdin's projections of the states", "program": "our DFT code", "known_error": "In our tests on 61 crystals, our DFT code and VASP agreed within 0.05 eV on a centre and 1 point on a share nine times in ten, but another choice of orbitals often changes a share by 10 to 60% of itself, and typically moves a centre by 0.1 eV, or by 0.3 for an early metal's d and 0.7 for a metal's p."}, "notes": ["Our DFT code projects the states on free atoms' orbitals, made orthogonal by Löwdin's method, and our own script averages over energy, so counts and shares are approximate.", "A shell's centre is the mean energy of the middle 80% of its filled states, over all its element's atoms, and its marks are the means around their 10% and 90% points. Its count includes its share of the bonds, so a formally empty shell has one too.", "Energies are from the Fermi level, and states are counted down to −17 eV. A shell may have gaps between its marks, so its centre is a mean and needn't be a level. Weight in a distant band can pull a mark far out, and the centre too.", "Densities of states are of both spins, and are converged to about 5%, except beside narrow peaks and in dips. Those at the Fermi level are averaged over about 0.1 eV, so beside a steep edge they take in its tail.", "The rest of the states lies in shells that aren't named, such as most elements' outer s, or in no orbital, as between the atoms. Most metals' empty p shells aren't projected on, so their neighbours' counts and shares take in part of that weight.", "These states are calculated without spin–orbit coupling, which would split Sb 5p."], "values": {"filled_shells": {"Zr 4d": {"electrons_per_atom": 3.2, "centre_eV": -1.6, "lower_mark_eV": -5.1, "upper_mark_eV": -0.3}, "Si 3p": {"electrons_per_atom": 2.9, "centre_eV": -2.87, "lower_mark_eV": -5.2, "upper_mark_eV": -1.4}, "Sb 5s": {"electrons_per_atom": 1.4, "centre_eV": -10.1, "lower_mark_eV": -10.5, "upper_mark_eV": -8.4}, "Sb 5p": {"electrons_per_atom": 3.6, "centre_eV": -3.44, "lower_mark_eV": -4.7, "upper_mark_eV": -2.1}}, "states_at_the_fermi_level_per_eV_per_atom": 0.81, "mean_states_per_eV_per_atom_in_ranges_from_the_fermi_level": {"−1.5 to 0 eV": 0.91, "−0.3 to 0 eV": 0.89, "0 to 0.3 eV": 0.64, "0 to 1.5 eV": 0.43}, "shares_at_the_fermi_level_percent": {"Zr 4d": 84, "Si 3p": 5, "Sb 5p": 1, "the rest": 9}, "states_at_the_fermi_level_per_eV_per_atom_of_its_element": {"Zr 4d": 1.1, "Si 3p": 0.16, "Sb 5s": 0.012, "Sb 5p": 0.08}}, "structure": {"cell": {"a": 7.069, "c": 12.949}, "sites": [["Zr", "4c", 0, 0, 0], ["Zr", "16l", 0.166, 0.666, 0.1403], ["Si", "8h", 0.3718, 0.8718, 0], ["Sb", "4a", 0, 0, 0.25]], "relaxed_in": "r²SCAN", "starting_structure": "a calculated one from the Alexandria database"}, "ground_state": {"method": "r²SCAN", "program": "our DFT code", "energy_above_hull_meV_per_atom": 0, "magnetic_order": "none"}, "notes_on_the_results": {"notes": ["Within 1.5 eV of the Fermi level the density of states, per eV and atom and averaged over about 0.1 eV, is highest (1.78) at −0.50 eV. It stays above half of that from −0.68 to −0.23 eV. Within 1.5 eV of the Fermi level it is lowest (0.19) at +0.80 eV."]}, "run_times": {"this_property": ["Our DFT code, r²SCAN single point with density of states (16 atoms, 6×6×6 k-mesh, 11×11×11 k-mesh for the density of states): 30 s on 16 vCPUs (AMD EPYC)."]}}